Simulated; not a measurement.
{"step": "RhO(hfac)* → Rh(hfac)* + O*", "abbreviations": {"hfac": "hexafluoroacetylacetonate, C5HO2F6"}, "face": "Rh(100)", "about": "Part of a network of reactions for the thermal atomic layer deposition of Rh on itself. The slab was cut from the crystal at rev-vdW-DF2's lattice (a = 3.811 Å), and is 7.6 Å thick, with its lowest 60% of atoms held. In rev-vdW-DF2 its surface energy is 14% above that of the lowest face that was tried, (111). In rev-vdW-DF2's tests of this slab with Cl, CO and an adatom, a finer k-mesh than the energies' moved an energy of adsorption by up to 0.01 eV (0.6%), a wider cell (where the site was the same) by 0.007 eV (0.4%), and more held layers by 0.02 eV (1.1%), where the percentages are of those energies' mean size.", "method": "Plane-wave PAW DFT in our DFT code. rev-vdW-DF2 made the structures and vibrations, from starts that learned potentials proposed, and r²SCAN+rVV10, optB88-vdW and RPBE are single points on those structures. optB88-vdW is close kin to rev-vdW-DF2, so their agreement shows little, and RPBE has no dispersion, so it binds large fragments too weakly. A star marks what is adsorbed. Each fragment is alone in its cell on a clean face, where a film that grows is crowded and rough. Energies are electronic, with no zero-point energy unless they say so. The slab is Rh125, with its lowest 75 atoms held, in a cell of 1.82 nm² by 25 Å, with a dipole correction. Its k-mesh is 2×2 shifted for structures and 3×3 shifted for energies, which are extrapolated from a Gaussian smearing of 0.2 eV. Each energy had a search for lower electronic states. rev-vdW-DF2's also tested for a magnet, and the other methods have spin only where it found one. Wavenumbers are with the slab held still, so by the reduced mass the stretch of a bond to one of its atoms is too low, by up to about half where that atom is much the lighter. Reactants and products are each at their lowest found, and apart, from runs that aren't among those timed here. Atoms count as bonded within 1.22 times the sum of their covalent radii plus 0.1 Å, and hollows of different stacking aren't told apart.", "search": "The learned potential PET-MAD began 18 scans and 40 guesses with the bonds half made, and refined the lowest, which it also tried at 24 other places. Another learned potential climbed from 32 copies of the lowest tops. DFT tried 4 of the lowest paths, and a lower one may exist. Moves between sites and conformers are taken to be faster than the step. One calculator jumped between all these structures, which is the likely cause of any warning on its trajectory's energy.", "known_errors": ["Against 15 barriers of small molecules on Ru, Rh, Ir and NiAl, derived from measurements (three are those of functionals that match molecular beams, one of them RPBE), the mean absolute error was 0.41 eV (46% of the mean size) in rev-vdW-DF2, 0.50 (55%) in r²SCAN+rVV10, 0.35 (39%) in optB88-vdW and 0.16 (18%) in RPBE. On average rev-vdW-DF2 put the 7 from the gas 0.56 eV (77%) too low, the 5 splittings on the surface 0.29 eV (31%) too low and the 3 recombinations 0.28 eV (22%) too high. In rev-vdW-DF2, 29 differences between them of over 0.2 eV (0.87 on average) were 58% off, and 86% had the right sign. So rev-vdW-DF2 missed our pass mark (0.2 eV and 25%, with differences under 50% off and 85% right in sign). RPBE met it. Trends between faces are barely tested. No measured case had a halogen, a precursor or a large ligand, or was on Mo or a silicide.", "In all 26 whole reactions that were checked against tabulated enthalpies (of metal halides, carbonyls and RuO₄), all four methods put the way from the gaseous precursor to the film too far uphill, by a mean 1.6 to 1.9 eV a molecule (47% to 57% of the mean size). Their spread doesn't show this error, and how it's shared among the steps is unknown.", "A random 162 steps were searched again on PET-MAD alone, about three times as hard and from another seed. In rev-vdW-DF2 its top was over 0.1 eV lower (about 14% of a typical barrier) in 24, and that much higher in 11. Only 10 of the lower ones were converged saddles that lead to the products, and those were at most 0.5 eV lower.", "As a test of the program alone, VASP made r²SCAN+rVV10 single points on the same structures for 1099 steps of smaller fragments without spin. Its barriers differed from our DFT code's by a mean 0.004 eV (0.6% of their mean size), and by at most 0.03."], "outcome": "The top is a saddle that was converged on DFT's forces, with a negative curvature along its mode. DFT relaxations from its two sides gave the structures before and after it. Those could stop at 0.05 eV/Å, so either may be a shelf and no true minimum.", "top_above_the_reactants_eV": {"rev-vdW-DF2": 0.52, "r²SCAN+rVV10": 0.56, "optB88-vdW": 0.5, "RPBE": 0.45, "range": "0.11 eV, 22% of their mean size (0.06 eV without RPBE)"}, "reaction_energy_eV": {"rev-vdW-DF2": 0.17, "r²SCAN+rVV10": 0.19, "optB88-vdW": 0.15, "RPBE": 0.09, "range": "0.10 eV, 67% of their mean size (0.04 eV without RPBE)", "signs": "agree"}, "rates": {"about": "By transition-state theory, at kT/h over the highest in free energy of the top and the two sides, with no tunnelling, diffusion or count of equivalent paths. Where two fragments meet, a constant is per site, and is to be multiplied by both coverages. The adsorbate's atoms vibrate harmonically on a rigid slab, with imaginary modes and those under 50 cm⁻¹ raised to that, which understates the entropy of what is loosely bound.", "°C": [200, 300, 400], "forward": {"rev-vdW-DF2_zero_point_change_to_the_top_eV": -0.04, "rev-vdW-DF2_prefactor_over_the_top_at_300_°C_per_s": "1.2e+13", "log10_rate_constant_per_s": {"rev-vdW-DF2": [8.0, 8.9, 9.6], "r²SCAN+rVV10": [7.5, 8.5, 9.2], "optB88-vdW": [8.1, 9.0, 9.7], "RPBE": [8.6, 9.5, 10.0], "range": [1.1, 1.0, 0.8], "range_without_RPBE": [0.6, 0.5, 0.5]}}, "backward": {"rev-vdW-DF2_zero_point_change_to_the_top_eV": 0.0, "rev-vdW-DF2_prefactor_over_the_top_at_300_°C_per_s": "2.7e+12", "log10_rate_constant_per_s": {"rev-vdW-DF2": [8.8, 9.4, 9.9], "r²SCAN+rVV10": [8.5, 9.2, 9.7], "optB88-vdW": [8.7, 9.4, 9.8], "RPBE": [8.6, 9.3, 9.7], "range": [0.3, 0.2, 0.2], "range_without_RPBE": [0.3, 0.2, 0.2]}}}, "in_rev-vdW-DF2": {"apart": {"RhO(hfac)*": "Rh to 4 Rh; O to 2 Rh; O to 1 Rh (×2); C to 1 Rh (×2); C to 2 Rh", "Rh(hfac)*": "Rh to 4 Rh; O to 1 Rh (×2); C to 1 Rh (×2); C to 2 Rh", "O*": "O to 4 Rh"}, "along_the_path": {"before": {"eV_against_the_top_on_the_structures_mesh": -0.47, "parting_Rh1–O2_Å": 1.92, "bonded": "Rh to 4 Rh; O to 2 Rh; O to 1 Rh (×2); C to 1 Rh (×2); C to 2 Rh"}, "top": {"eV_against_the_top_on_the_structures_mesh": 0.0, "parting_Rh1–O2_Å": 2.53, "bonded": "Rh to 4 Rh; O to 3 Rh; O to 1 Rh (×2); C to 1 Rh (×2); C to 2 Rh"}, "after": {"eV_against_the_top_on_the_structures_mesh": -0.09, "parting_Rh1–O2_Å": 3.06, "bonded": "Rh to 4 Rh; O to 4 Rh; O to 1 Rh (×2); C to 1 Rh (×2); C to 2 Rh"}}, "at_the_top": {"bonds_to_the_slab_Å": {"Rh1–Rh(s)": [2.51, 2.51, 2.56, 2.61], "O2–Rh(s)": [2.0, 2.04, 2.39], "O3–Rh(s)": [2.02], "C4–Rh(s)": [2.13], "C5–Rh(s)": [2.32, 2.39], "C7–Rh(s)": [2.13], "O8–Rh(s)": [2.07]}, "own_bonds_Å": {"O3–C4": 1.33, "C4–C5": 1.47, "C5–C7": 1.47, "Rh1–O8": 2.28, "C7–O8": 1.35, "C7–C9": 1.53, "C9–F10": 1.36, "C9–F11": 1.35, "C9–F12": 1.36, "C4–C13": 1.54, "C13–F14": 1.35, "C13–F15": 1.36, "C13–F16": 1.36}, "bader_charge_e": -1.59, "bader_charges_e": {"Rh1": 0.29, "O2": -0.79, "O3": -0.96, "C4": 0.62, "C5": -0.12, "C7": 0.56, "O8": -0.97, "C9": 1.75, "F10": -0.64, "F11": -0.64, "F12": -0.61, "C13": 1.74, "F14": -0.61, "F15": -0.64, "F16": -0.64}, "work_function_eV": {"clean": 5.37, "with_it": 5.52}, "d_band_centre_of_the_bonded_atoms_when_clean_eV": -1.69, "largest_move_of_a_slab_atom_Å": 0.15, "wavenumbers_cm-1": "181i 44 51 56 60 63 73 96 118 139 152 169 189 209 221 249 289 301 327 355 372 378 444 447 458 490 507 546 564 601 637 682 717 763 799 887 975 1009 1056 1070 1086 1095 1159 1190 1200 1226 1350 3082", "structure_Å": "Rh1 0.00 0.00 1.71; O2 2.47 0.05 1.19; O3 -1.84 -4.16 1.99; C4 -3.16 -4.01 2.06; C5 -3.82 -2.70 2.02; H6 -4.82 -2.68 2.46; C7 -3.09 -1.43 2.10; O8 -1.74 -1.43 2.06; C9 -3.64 -0.41 3.11; F10 -3.17 0.84 2.88; F11 -4.99 -0.36 3.12; F12 -3.23 -0.75 4.36; C13 -3.78 -5.01 3.06; F14 -3.35 -4.74 4.31; F15 -3.42 -6.29 2.78; F16 -5.14 -4.96 3.08; Rh(s) -1.24 1.37 0.01; Rh(s) -1.25 -1.42 0.05; Rh(s) 1.45 1.38 0.11; Rh(s) 1.51 -1.38 0.09; Rh(s) 4.14 1.30 0.03; Rh(s) -1.23 -4.12 0.07; Rh(s) -3.96 -4.11 0.10; Rh(s) -3.93 -1.34 0.14"}}, "notes": ["Whatever has over nine atoms other than H is in a wider cell than the rest. Each energy is taken against its own cell's clean slab."], "run_times": ["a search for a fragment's poses with the learned potential PET-MAD (141 atoms): 1,397 s on 16 vCPUs (AMD EPYC).", "a search for a step's saddles with the learned potential PET-MAD (141 atoms): 1,326 s on 16 vCPUs (AMD EPYC).", "rev-vdW-DF2 search for a saddle and its ends in our DFT code, with the learned potential PET-MAD choosing the steps, 2 runs (141 atoms): 1,093 to 5,942 s each on 16 vCPUs (AMD EPYC, Intel Xeon).", "rev-vdW-DF2 relaxation of a slab in our DFT code (125 atoms): 209 s on 16 vCPUs (Intel Xeon).", "a run of our DFT code that needed more memory, 2 runs (125 to 141 atoms): 819 to 912 s each on 16 vCPUs (Intel Xeon).", "rev-vdW-DF2 single point on a slab in our DFT code, with a search for lower electronic states, 2 runs (125 to 141 atoms): 1,073 to 1,923 s each on 32 vCPUs (Intel Xeon).", "r²SCAN+rVV10 single point on a slab in our DFT code, with a search for lower electronic states, 2 runs (125 to 141 atoms): 561 to 637 s each on 16 vCPUs (Intel Xeon).", "optB88-vdW single point on a slab in our DFT code, with a search for lower electronic states, 2 runs (125 to 141 atoms): 151 to 266 s each on 16 vCPUs (AMD EPYC).", "RPBE single point on a slab in our DFT code, with a search for lower electronic states, 2 runs (125 to 141 atoms): 171 to 285 s each on 16 vCPUs (AMD EPYC, Intel Xeon).", "rev-vdW-DF2 single point on a slab in our DFT code, with a search for lower electronic states (125 atoms): 210 s on 16 vCPUs (Intel Xeon).", "searches for saddles and their ends with a learned potential, and not DFT (141 atoms): 17 s on one shared H100.", "rev-vdW-DF2 force constants of an adsorbate by finite differences in our DFT code, 3 runs (141 atoms): 1,315 to 4,268 s each on 16 vCPUs (AMD EPYC, Intel Xeon)."]}